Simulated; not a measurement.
{"fragment": "CH2", "formula": "CH2", "covered_by": "(CH3)3CN*, 5 in the cell, or 2.9 a nm²", "face": "Mo(110)", "about": "Part of a network of reactions for the thermal atomic layer deposition of Mo on itself. The slab was cut from the crystal at rev-vdW-DF2's lattice (a = 3.149 Å), and is 6.7 Å thick, with its lowest 50% of atoms held. In rev-vdW-DF2's tests of this slab with Cl, CO and an adatom, a finer k-mesh than the energies' moved an energy of adsorption by up to 0.03 eV (1.5%), a wider cell (where the site was the same) by 0.02 eV (0.8%), and more held layers by 0.02 eV (0.9%), where the percentages are of those energies' mean size. ", "method": "Plane-wave PAW DFT in our DFT code. rev-vdW-DF2 made the structures and vibrations, from starts that learned potentials proposed, and r²SCAN+rVV10, optB88-vdW and RPBE are single points on those structures. optB88-vdW is close kin to rev-vdW-DF2, so their agreement shows little. RPBE has no dispersion, so it binds large fragments too weakly, to the slab and to each other. A star marks what is adsorbed. Energies are electronic, with no zero-point energy unless they say so. PET-MAD ran with D3 dispersion. The slab is Mo100, with its lowest 50 atoms held, in a cell of 1.75 nm² by 25 Å, with a dipole correction. Its k-mesh is 2×2 shifted for structures and 3×3 for energies, which are extrapolated from a Gaussian smearing of 0.2 eV. Each energy had a search for lower electronic states. rev-vdW-DF2's also tested for a magnet, and the other methods have spin only where it found one. In a bond or a structure the slab's atoms are marked (s) and the layer's (l), and z is from the slab's highest atom under the layer alone. Atoms count as bonded within 1.22 times the sum of their covalent radii plus 0.1 Å, and hollows of different stacking aren't told apart. Wavenumbers are with the slab held still, so by the reduced mass the stretch of a bond to one of its atoms is too low, by up to about half where that atom is much the lighter. The layer is held still too, so the stretch of a heavy atom's bond to one of its light atoms can be several times too low. The layer's copies are spectators, and whatever the equation names is added to them. Every structure has that same count, which stay whole on the slab but are arranged anew, and its energy is taken against the layer alone, as its own search arranged it, which needn't be the lowest way. What is added can squeeze the spectators into the rest of a small cell, which can cost more than on a wide face at this coverage. Only a metal atom that is added, bare or in a complex, may bond to spectators, and not if one of its ligands is their like. Any other bond to one counts as another species, and so as another step. Whether such a layer would form, or last at a process's temperature, isn't tested here.", "the_layer_alone_in_rev-vdW-DF2": {"copies_by_their_bonds": {"N to 3 Mo": 5}}, "known_errors": ["Against 9 binding energies of H, O and small molecules on Ru, Rh and Ir, derived from measurements, the mean absolute error was 0.33 eV (29% of the mean size) in rev-vdW-DF2, 0.49 (43%) in r²SCAN+rVV10, 0.33 (29%) in optB88-vdW and 0.29 (25%) in RPBE. In rev-vdW-DF2, all of them were too strong. RPBE's error is mostly that of NH₃ and two alkanes, which it binds too weakly or not at all. In rev-vdW-DF2, 7 differences between them of over 0.2 eV (0.61 on average) were 25% off, and 100% had the right sign. So rev-vdW-DF2 missed our pass mark (0.2 eV and 25%, with differences under 50% off and 85% right in sign). Trends between faces are barely tested. No measured case had a halogen, a precursor or a large ligand, or was on Mo or a compound.", "That check is of clean faces. Among spectators only two values were checked, water's binding among O on Ru and CO's barrier to burning among O on Rh (with 0.44 of a layer, against the measured 0.5), and the mean absolute error was 0.18 eV (20% of the mean size) in rev-vdW-DF2, 0.33 (37%) in r²SCAN+rVV10, 0.18 (21%) in optB88-vdW and 0.27 (30%) in RPBE. These are too few for a pass.", "A lower arrangement may exist. A fragment that is no step's reactant has seldom had such a start.", "Of 161 random states and tops on covered faces, a search twice as long from another seed found one lower by over 0.1 eV for 29 (18%), by 1.12 eV at most, and only a higher one for 25. It found one for 1 of the 2 that had none.", "In 14 random cases with no spin in the narrower cells, VASP's r²SCAN+rVV10 gave the saddles' heights over their two ends within 0.008 eV of this program's on average (1.0% of their mean size), and 0.04 eV at worst."], "search": "The learned potential PET-MAD relaxed 73 starts, and then 32 changes to the lowest. Some were set aside, as a spectator broke up (21 starts); it bonded to a spectator (3 starts). Another learned potential relaxed the lowest again. DFT relaxed 4 of the proposed structures.", "reaction": "CH4(g) → CH2* + H2(g)", "its_energy_eV": {"covered": {"rev-vdW-DF2": 0.37, "r²SCAN+rVV10": 0.36, "optB88-vdW": 0.4, "RPBE": 1.04, "range": "0.68 eV, 125% of their mean size (0.04 eV without RPBE)", "signs": "agree"}, "clean": {"rev-vdW-DF2": 0.24, "r²SCAN+rVV10": 0.19, "optB88-vdW": 0.3, "RPBE": 0.71}}, "rise_from_the_clean_face_eV": {"rev-vdW-DF2": 0.13, "r²SCAN+rVV10": 0.17, "optB88-vdW": 0.1, "RPBE": 0.33, "range": "0.23 eV, 126% of their mean size (0.07 eV without RPBE)", "signs": "agree"}, "in_rev-vdW-DF2": {"bonded": "C to 3 Mo; H to 1 Mo", "bonded_on_the_clean_face": "C to 3 Mo; H to 1 Mo", "bonds_to_the_slab_Å": {"C1–Mo(s)": [2.19, 2.24, 2.25], "H2–Mo(s)": [2.02]}, "own_bonds_Å": {"C1–H2": 1.15, "C1–H3": 1.11}, "bader_charge_e": -0.81, "bader_charges_e": {"C1": -0.8, "H2": -0.06, "H3": 0.04}, "work_function_eV": {"the_layer_alone": 3.5, "with_it": 3.47}, "wavenumbers_cm-1": "205 332 365 478 536 673 1404 2457 2922", "to_the_nearest_spectators_Å": ["H2–H(l) 2.03", "H2–H(l) 2.35", "H3–H(l) 2.57"], "structure_Å": "C1 0.00 0.00 1.38; H2 0.04 1.08 1.77; H3 0.08 -0.56 2.33; Mo(s) -1.36 -0.91 -0.07; Mo(s) 1.42 -0.95 -0.09; Mo(s) 0.57 1.56 -0.12; H(l) -0.97 1.55 3.46; H(l) 1.79 2.17 2.91; H(l) -1.64 -2.37 2.95"}, "notes": ["Some of the clean face's values are from a cell of another width."], "run_times": ["a search for a fragment's layers with the learned potential PET-MAD (226 atoms): 4,236 s on 16 vCPUs (AMD EPYC).", "anneals by molecular dynamics, and relaxations with a learned potential, and not DFT (170 atoms): 142 s on one shared H100.", "relaxations with a learned potential, and not DFT, 2 runs (170 to 173 atoms): 2 to 3 s each on one shared H100.", "rev-vdW-DF2 relaxation of a slab in our DFT code, 8 runs (170 to 173 atoms): 277 to 1,524 s each on 16 vCPUs (AMD EPYC, Intel Xeon).", "a run of our DFT code that needed more memory, 2 runs (170 to 173 atoms): 292 to 297 s each on 16 vCPUs (AMD EPYC).", "rev-vdW-DF2 single point on a slab in our DFT code, with a search for lower electronic states, 2 runs (170 to 173 atoms): 288 to 303 s each on 32 vCPUs (AMD EPYC).", "a search for a fragment's poses with the learned potential PET-MAD (103 atoms): 98 s on 16 vCPUs (Intel Xeon).", "a search for a fragment's poses among spectators with the learned potential PET-MAD (173 atoms): 580 s on 16 vCPUs (AMD EPYC).", "r²SCAN+rVV10 single point on a slab in our DFT code, with a search for lower electronic states, 2 runs (170 to 173 atoms): 345 to 648 s each on 16 vCPUs (AMD EPYC, Intel Xeon).", "optB88-vdW single point on a slab in our DFT code, with a search for lower electronic states, 2 runs (170 to 173 atoms): 108 to 138 s each on 16 vCPUs (AMD EPYC).", "RPBE single point on a slab in our DFT code, with a search for lower electronic states, 2 runs (170 to 173 atoms): 95 to 100 s each on 16 vCPUs (AMD EPYC).", "rev-vdW-DF2 single point on a slab in our DFT code, with a search for lower electronic states (170 atoms): 82 s on 16 vCPUs (AMD EPYC).", "rev-vdW-DF2 force constants of an adsorbate by finite differences in our DFT code (173 atoms): 1,072 s on 16 vCPUs (Intel Xeon)."]}